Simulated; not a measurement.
{"material": "Ru(0001) on LaGaO₃(010) (orthorhombic perovskite structure)", "family": "metal films on oxides and halides", "design": {"metal": "Ru(0001)", "substrate": "LaGaO3(010)"}, "interface": "Ru(0001) on LaGaO₃(010) (orthorhombic perovskite structure)", "metal_structure": "hcp", "model": "A clean film on a clean face, at 0 K. It is strained to a common cell with at least six of its atoms to a layer, and never to a smaller one or a multiple of that, even where the two lattices match, so it usually meets the face at many different sites. The work of adhesion is the work to part them, or twice the metal's surface energy if that is less. The contact angle follows from it by the Young–Dupré equation.", "method": "r²SCAN+rVV10 with PAW at 450 eV, in the DFT code. The learned potential PET-MAD searched for the face's reconstruction and the film's placing, and DFT relaxed the lowest that it found, with the ceramic's lower half held and the film's outer layers rigid. There is no dipole correction. The ceramic's surface energy is that of the lowest reconstruction that PET-MAD found in short searches of the face's smallest cell and of larger ones, by r²SCAN+rVV10, with its own PAW datasets and a smooth cutoff centred on 540 eV. It was relaxed on the slab's top, and the underside's share was taken off, so that the value is for a slab with it on both faces. A longer search might lower it. Each material's crystal, the ceramic's surface energy, the metal's and an insulator's band edges were calculated once beforehand, and aren't among this design's timed runs. The crystals and edges are from the DFT code, and a surface energy whose method isn't given above is from the DFT code.", "check_against_measurements": {"summary": "The work of adhesion was compared with published wetting, mostly read at second hand (Harding 1970, Ogino 1973, Li 1992, Gladkikh 2015, and others). Nearly all is of liquid drops, whose works were divided by 0.78, the median ratio of the liquids' measured tensions to the calculated surface energies. On 46 pairs, changes were 0.73 J/m² off, against 0.84 for predicting none, but changes of substrate alone were no better than predicting none, and Fe, Co and Ni on silica came out about 1 J/m² too low. So the least change is supported only for a change of metal. A single contact angle, fitted to all pairs, does better, at 0.60. Pairs that reacted in the laboratory were left out, though some are allowed here, such as Ti on MgO. The angle was not scored, and the height and the barrier are unchecked. Three pairs that were found later, on Y₂O₃ and BaTiO₃, were missed by 0.4 to 0.6 J/m², and leave those figures nearly as they are. Only 16 of the listed crystals were compared, so the rest are unchecked, as are films of Sb, Bi and compounds.", "properties": {"work of adhesion": {"bar": "missed, with an error in a change of 0.73 J/m² where at most 0.45 was allowed, and 73% of signs right where 80% were needed", "least_change_taken_as_resolved": "0.8 J/m²"}}, "failed": {"a work of adhesion's change between two substrates": "an error in a change of 0.68 J/m², against a bar of 0.45 and 0.60 for predicting no change"}}, "warnings": ["This face is polar, so half of its outermost plane was moved to the slab's other side. A real one may be compensated otherwise."], "caution": "Some of these results are doubtful; see the notes after them.", "work_of_adhesion_J_per_m2": null, "work_to_part_J_per_m2": null, "work_to_part_before_sides_relax_J_per_m2": null, "work_to_part_by_PET_MAD_J_per_m2": null, "given_back_as_sides_relax_J_per_m2": null, "contact_angle_degrees": null, "metal_surface_energy_J_per_m2": 3.24, "ceramic_surface_energy_mean_of_both_faces_J_per_m2": 1.6, "first_layer_above_highest_ceramic_atom_angstrom": 1.74, "first_layer_to_nearest_ceramic_atom": {"Ru–Ga": {"least_angstrom": 2.37, "mean_angstrom": 2.94, "film_atoms": 14, "film_atoms_near_the_least": 7, "near_means_within_angstrom": 0.35}, "Ru–O": {"least_angstrom": 2.08, "mean_angstrom": 2.67, "film_atoms": 14, "film_atoms_near_the_least": 7, "near_means_within_angstrom": 0.35}, "Ru–La": {"least_angstrom": 3.69, "mean_angstrom": 4.06, "film_atoms": 14, "film_atoms_near_the_least": 6, "near_means_within_angstrom": 0.35}}, "in_the_top_angstrom_of_a_cell_of_the_bare_face": "2 O and 1 Ga, for the reconstruction under the film", "area_angstrom2": 90.6, "film_principal_strains": [0.0568, -0.0273], "angle_as_laid_between_film_shortest_in_plane_bond_and_face_shortest_repeat_degrees": 0.0, "k_mesh": [5, 2, 1], "electron_barrier_with_HSE06_edges_eV": null, "ceramic_HSE06_gap_on_its_mesh_eV": 5.53, "barrier_range_over_the_middle_atoms_eV": null, "barrier_definition": "The bulk's HSE06 conduction edge, lined up on the electrostatic potential at the slab's middle atoms, less the slab's r²SCAN+rVV10 Fermi level. The range is the span of those atoms' line-ups. That span is between single sites of a thin, relaxed slab, and isn't the mean's error. In 173 test designs the innermost atoms alone moved the mean by at most about 0.25 eV.", "bulk_HSE06_and_r2SCAN_edges_seconds_on_16_CPUs": 175, "crystals": ["LaGaO₃ is indexed in Pnma, with a = 5.481 Å, b = 7.755 Å, c = 5.508 Å, as DFT relaxed it. It started from the Crystallography Open Database's entry 1526869, which PET-MAD relaxed first."], "structure_relaxed_by_PET_MAD": {"cell_angstrom": [[0.0, 5.481, 0.0], [-16.523, 0.0, 0.0], [0.0, 0.0, 35.0]], "elements": ["Ga", "Ga", "Ga", "O", "O", "O", "O", "O", "O", "La", "La", "La", "La", "La", "La", "O", "O", "O", "O", "O", "O", "O", "O", "O", "O", "O", "O", "Ga", "Ga", "Ga", "Ga", "Ga", "Ga", "O", "O", "O", "O", "O", "O", "La", "La", "La", "La", "La", "La", "O", "O", "O", "O", "O", "O", "O", "O", "O", "O", "O", "O", "Ga", "Ga", "Ga", "Ga", "Ga", "Ga", "O", "O", "O", "O", "O", "O", "La", "La", "La", "La", "La", "La", "O", "O", "O", "O", "O", "O", "O", "O", "O", "O", "O", "O", "Ga", "Ga", "Ga", "Ga", "Ga", "Ga", "O", "O", "O", "O", "O", "O", "La", "La", "La", "La", "La", "La", "O", "O", "O", "O", "O", "O", "O", "O", "O", "O", "O", "O", "Ga", "Ga", "Ga", "Ru", "Ru", "Ru", "Ru", "Ru", "Ru", "Ru", "Ru", "Ru", "Ru", "Ru", "Ru", "Ru", "Ru", "Ru", "Ru", "Ru", "Ru", "Ru", "Ru", "Ru", "Ru", "Ru", "Ru", "Ru", "Ru", "Ru", "Ru", "Ru", "Ru", "Ru", "Ru", "Ru", "Ru", "Ru", "Ru", "Ru", "Ru", "Ru", "Ru", "Ru", "Ru", "Ru", "Ru", "Ru", "Ru", "Ru", "Ru", "Ru", "Ru", "Ru", "Ru", "Ru", "Ru", "Ru", "Ru"], "positions_angstrom": [[-3.056, 3.01, 5.793], [-8.564, 3.01, 5.793], [-14.071, 3.01, 5.793], [-4.305, 1.822, 6.017], [-9.812, 1.822, 6.017], [-15.32, 1.822, 6.017], [-2.626, 4.64, 5.5], [-8.134, 4.64, 5.5], [-13.642, 4.64, 5.5], [-2.765, 0.199, 7.557], [-8.273, 0.199, 7.557], [-13.78, 0.199, 7.557], [-5.513, 2.88, 7.788], [-11.02, 2.88, 7.788], [-0.005, 2.88, 7.788], [-0.364, 5.332, 7.71], [-5.872, 5.332, 7.71], [-11.379, 5.332, 7.71], [-2.316, 2.702, 7.572], [-7.824, 2.702, 7.572], [-13.332, 2.702, 7.572], [-3.9, 4.293, 9.303], [-9.407, 4.293, 9.303], [-14.915, 4.293, 9.303], [-4.266, 1.566, 9.35], [-9.774, 1.566, 9.35], [-15.282, 1.566, 9.35], [-2.745, 2.762, 9.644], [-8.252, 2.762, 9.644], [-13.76, 2.762, 9.644], [-16.518, 0.006, 9.578], [-5.502, 0.006, 9.578], [-11.01, 0.006, 9.578], [-1.515, 1.257, 9.857], [-7.022, 1.257, 9.857], [-12.53, 1.257, 9.857], [-1.212, 3.942, 9.954], [-6.719, 3.942, 9.954], [-12.227, 3.942, 9.954], [-2.72, 5.378, 11.526], [-8.227, 5.378, 11.526], [-13.735, 5.378, 11.526], [-0.019, 2.624, 11.596], [-5.526, 2.624, 11.596], [-11.034, 2.624, 11.596], [-5.131, 0.049, 11.536], [-10.639, 0.049, 11.536], [-16.146, 0.049, 11.536], [-3.13, 2.786, 11.57], [-8.638, 2.786, 11.57], [-14.145, 2.786, 11.57], [-1.256, 3.988, 13.217], [-6.764, 3.988, 13.217], [-12.271, 3.988, 13.217], [-1.498, 1.247, 13.217], [-7.005, 1.247, 13.217], [-12.513, 1.247, 13.217], [0.0, 0.0, 13.499], [-5.508, 0.0, 13.499], [-11.015, 0.0, 13.499], [-2.754, 2.74, 13.499], [-8.261, 2.74, 13.499], [-13.769, 2.74, 13.499], [-4.254, 1.489, 13.79], [-9.75, 1.484, 13.784], [-15.27, 1.483, 13.784], [-4.013, 4.23, 13.786], [-9.518, 4.223, 13.776], [-15.039, 4.224, 13.772], [-2.812, 0.12, 15.479], [-8.282, 0.113, 15.428], [-13.803, 0.107, 15.429], [-5.45, 2.861, 15.472], [-10.975, 2.847, 15.453], [-16.512, 2.852, 15.437], [-0.426, 5.43, 15.448], [-5.881, 5.438, 15.464], [-11.389, 5.434, 15.424], [-2.4, 2.672, 15.501], [-7.861, 2.673, 15.487], [-13.375, 2.678, 15.448], [-3.995, 4.261, 17.092], [-9.472, 4.26, 17.04], [-15.024, 4.232, 16.998], [-4.313, 1.52, 17.152], [-9.776, 1.487, 17.084], [-15.307, 1.489, 17.025], [-2.778, 2.725, 17.504], [-8.278, 2.708, 17.449], [-13.798, 2.713, 17.389], [-16.501, 5.465, 17.363], [-5.479, 5.471, 17.409], [-10.988, 5.462, 17.335], [-1.52, 1.184, 17.809], [-7.01, 1.173, 17.796], [-12.514, 1.182, 17.689], [-1.212, 3.962, 17.767], [-6.679, 3.941, 17.764], [-12.193, 3.938, 17.664], [-2.521, 5.237, 19.564], [-8.219, 5.23, 19.391], [-13.573, 5.24, 19.402], [0.046, 2.59, 19.356], [-5.534, 2.607, 19.409], [-11.095, 2.567, 19.362], [-4.964, -0.001, 19.475], [-10.564, 0.012, 19.34], [-15.926, 0.02, 19.302], [-3.226, 2.877, 19.382], [-8.722, 2.873, 19.318], [-14.166, 2.835, 19.256], [-17.444, 3.996, 21.059], [-6.352, 3.789, 21.423], [-12.19, 3.924, 21.015], [-1.046, 1.248, 21.085], [-7.099, 1.002, 21.032], [-12.35, 1.187, 21.012], [0.344, 5.418, 21.182], [-5.467, 5.554, 21.259], [-10.981, 5.38, 21.205], [-12.402, 3.813, 23.072], [-12.472, 6.646, 23.08], [-14.7, 5.255, 23.138], [-17.157, 4.0, 23.132], [-14.753, 8.01, 23.176], [-17.19, 6.86, 23.127], [-19.518, 5.581, 23.176], [-21.78, 4.159, 23.274], [-19.484, 8.335, 23.198], [-21.71, 7.004, 23.297], [-24.256, 6.348, 23.007], [-26.394, 4.878, 23.242], [-24.275, 9.037, 23.04], [-26.486, 7.628, 23.209], [-11.634, 5.14, 25.178], [-11.626, 7.885, 25.185], [-13.941, 6.624, 25.221], [-16.305, 5.426, 25.172], [-13.923, 3.863, 25.214], [-16.304, 8.171, 25.205], [-18.663, 6.974, 25.233], [-20.954, 5.662, 25.255], [-18.645, 4.238, 25.226], [-20.936, 8.435, 25.302], [-23.448, 7.528, 25.188], [-25.72, 6.248, 25.255], [-23.476, 4.803, 25.178], [-25.71, 8.93, 25.271], [-12.373, 3.713, 27.372], [-12.373, 6.454, 27.372], [-14.733, 5.28, 27.372], [-17.094, 4.105, 27.372], [-14.733, 8.02, 27.372], [-17.094, 6.846, 27.372], [-19.454, 5.671, 27.372], [-21.814, 4.496, 27.372], [-19.454, 8.412, 27.372], [-21.814, 7.237, 27.372], [-24.175, 6.062, 27.372], [-26.535, 4.888, 27.372], [-24.175, 8.803, 27.372], [-26.535, 7.628, 27.372], [-11.586, 5.018, 29.5], [-11.586, 7.759, 29.5], [-13.947, 6.584, 29.5], [-16.307, 5.41, 29.5], [-13.947, 3.844, 29.5], [-16.307, 8.15, 29.5], [-18.667, 6.976, 29.5], [-21.028, 5.802, 29.5], [-18.667, 4.235, 29.5], [-21.028, 8.542, 29.5], [-23.388, 7.368, 29.5], [-25.748, 6.193, 29.5], [-23.388, 4.627, 29.5], [-25.748, 8.934, 29.5]]}, "structure_relaxed_by_DFT": {"cell_angstrom": [[0.0, 5.481, 0.0], [-16.523, 0.0, 0.0], [0.0, 0.0, 35.0]], "elements": ["Ga", "Ga", "Ga", "O", "O", "O", "O", "O", "O", "La", "La", "La", "La", "La", "La", "O", "O", "O", "O", "O", "O", "O", "O", "O", "O", "O", "O", "Ga", "Ga", "Ga", "Ga", "Ga", "Ga", "O", "O", "O", "O", "O", "O", "La", "La", "La", "La", "La", "La", "O", "O", "O", "O", "O", "O", "O", "O", "O", "O", "O", "O", "Ga", "Ga", "Ga", "Ga", "Ga", "Ga", "O", "O", "O", "O", "O", "O", "La", "La", "La", "La", "La", "La", "O", "O", "O", "O", "O", "O", "O", "O", "O", "O", "O", "O", "Ga", "Ga", "Ga", "Ga", "Ga", "Ga", "O", "O", "O", "O", "O", "O", "La", "La", "La", "La", "La", "La", "O", "O", "O", "O", "O", "O", "O", "O", "O", "O", "O", "O", "Ga", "Ga", "Ga", "Ru", "Ru", "Ru", "Ru", "Ru", "Ru", "Ru", "Ru", "Ru", "Ru", "Ru", "Ru", "Ru", "Ru", "Ru", "Ru", "Ru", "Ru", "Ru", "Ru", "Ru", "Ru", "Ru", "Ru", "Ru", "Ru", "Ru", "Ru", "Ru", "Ru", "Ru", "Ru", "Ru", "Ru", "Ru", "Ru", "Ru", "Ru", "Ru", "Ru", "Ru", "Ru", "Ru", "Ru", "Ru", "Ru", "Ru", "Ru", "Ru", "Ru", "Ru", "Ru", "Ru", "Ru", "Ru", "Ru"], "positions_angstrom": [[-3.056, 3.01, 5.793], [-8.564, 3.01, 5.793], [-14.071, 3.01, 5.793], [-4.305, 1.822, 6.017], [-9.812, 1.822, 6.017], [-15.32, 1.822, 6.017], [-2.626, 4.64, 5.5], [-8.134, 4.64, 5.5], [-13.642, 4.64, 5.5], [-2.765, 0.199, 7.557], [-8.273, 0.199, 7.557], [-13.78, 0.199, 7.557], [-5.513, 2.88, 7.788], [-11.02, 2.88, 7.788], [-0.005, 2.88, 7.788], [-0.364, 5.332, 7.71], [-5.872, 5.332, 7.71], [-11.379, 5.332, 7.71], [-2.316, 2.702, 7.572], [-7.824, 2.702, 7.572], [-13.332, 2.702, 7.572], [-3.9, 4.293, 9.303], [-9.407, 4.293, 9.303], [-14.915, 4.293, 9.303], [-4.266, 1.566, 9.35], [-9.774, 1.566, 9.35], [-15.282, 1.566, 9.35], [-2.745, 2.762, 9.644], [-8.252, 2.762, 9.644], [-13.76, 2.762, 9.644], [-16.518, 0.006, 9.578], [-5.502, 0.006, 9.578], [-11.01, 0.006, 9.578], [-1.515, 1.257, 9.857], [-7.022, 1.257, 9.857], [-12.53, 1.257, 9.857], [-1.212, 3.942, 9.954], [-6.719, 3.942, 9.954], [-12.227, 3.942, 9.954], [-2.72, 5.378, 11.526], [-8.227, 5.378, 11.526], [-13.735, 5.378, 11.526], [-0.019, 2.624, 11.596], [-5.526, 2.624, 11.596], [-11.034, 2.624, 11.596], [-5.131, 0.049, 11.536], [-10.639, 0.049, 11.536], [-16.146, 0.049, 11.536], [-3.13, 2.786, 11.57], [-8.638, 2.786, 11.57], [-14.145, 2.786, 11.57], [-1.256, 3.988, 13.217], [-6.764, 3.988, 13.217], [-12.271, 3.988, 13.217], [-1.498, 1.247, 13.217], [-7.005, 1.247, 13.217], [-12.513, 1.247, 13.217], [0.0, 0.0, 13.499], [-5.508, 0.0, 13.499], [-11.015, 0.0, 13.499], [-2.754, 2.74, 13.499], [-8.261, 2.74, 13.499], [-13.769, 2.74, 13.499], [-4.253, 1.491, 13.782], [-9.753, 1.487, 13.78], [-15.268, 1.486, 13.777], [-4.014, 4.23, 13.78], [-9.52, 4.225, 13.774], [-15.036, 4.226, 13.771], [-2.796, 0.111, 15.449], [-8.286, 0.105, 15.418], [-13.799, 0.102, 15.422], [-5.47, 2.852, 15.444], [-10.988, 2.84, 15.438], [-16.506, 2.846, 15.424], [-0.418, 5.435, 15.433], [-5.891, 5.444, 15.443], [-11.401, 5.438, 15.423], [-2.387, 2.677, 15.48], [-7.864, 2.678, 15.47], [-13.38, 2.68, 15.449], [-3.996, 4.261, 17.064], [-9.494, 4.248, 17.022], [-15.022, 4.238, 17.0], [-4.301, 1.518, 17.116], [-9.773, 1.482, 17.075], [-15.305, 1.49, 17.026], [-2.776, 2.727, 17.451], [-8.282, 2.714, 17.423], [-13.804, 2.714, 17.395], [-16.496, 5.466, 17.339], [-5.479, 5.476, 17.367], [-10.996, 5.461, 17.33], [-1.516, 1.186, 17.762], [-6.996, 1.194, 17.757], [-12.514, 1.191, 17.697], [-1.215, 3.963, 17.723], [-6.696, 3.958, 17.716], [-12.218, 3.945, 17.67], [-2.546, 5.256, 19.464], [-8.202, 5.256, 19.342], [-13.608, 5.257, 19.384], [0.01, 2.596, 19.328], [-5.512, 2.625, 19.334], [-11.067, 2.586, 19.322], [-4.97, -0.006, 19.398], [-10.54, 0.006, 19.308], [-15.976, 0.023, 19.286], [-3.211, 2.871, 19.333], [-8.706, 2.876, 19.296], [-14.224, 2.827, 19.26], [-17.509, 3.987, 21.052], [-6.326, 3.776, 21.365], [-12.206, 3.929, 20.969], [-1.146, 1.213, 21.092], [-7.066, 0.996, 21.016], [-12.332, 1.189, 20.984], [0.278, 5.407, 21.14], [-5.444, 5.552, 21.182], [-10.986, 5.368, 21.146], [-12.382, 3.783, 23.037], [-12.45, 6.597, 23.058], [-14.734, 5.269, 23.097], [-17.145, 4.021, 23.118], [-14.73, 8.017, 23.112], [-17.173, 6.86, 23.11], [-19.538, 5.666, 23.097], [-21.773, 4.251, 23.198], [-19.469, 8.381, 23.125], [-21.737, 7.121, 23.191], [-24.214, 6.255, 23.022], [-26.382, 4.869, 23.175], [-24.209, 8.974, 23.029], [-26.464, 7.619, 23.142], [-11.601, 5.097, 25.117], [-11.595, 7.846, 25.122], [-13.941, 6.628, 25.151], [-16.296, 5.431, 25.132], [-13.924, 3.878, 25.144], [-16.283, 8.17, 25.144], [-18.663, 7.004, 25.161], [-20.987, 5.748, 25.161], [-18.662, 4.272, 25.153], [-20.954, 8.486, 25.207], [-23.417, 7.472, 25.144], [-25.728, 6.238, 25.178], [-23.429, 4.731, 25.148], [-25.721, 8.937, 25.196], [-12.367, 3.721, 27.26], [-12.367, 6.462, 27.26], [-14.727, 5.287, 27.26], [-17.088, 4.112, 27.26], [-14.727, 8.028, 27.26], [-17.088, 6.853, 27.26], [-19.448, 5.678, 27.26], [-21.808, 4.504, 27.26], [-19.448, 8.419, 27.26], [-21.808, 7.244, 27.26], [-24.169, 6.07, 27.26], [-26.529, 4.896, 27.26], [-24.169, 8.81, 27.26], [-26.529, 7.636, 27.26], [-11.58, 5.026, 29.388], [-11.58, 7.766, 29.388], [-13.94, 6.592, 29.388], [-16.301, 5.418, 29.388], [-13.94, 3.851, 29.388], [-16.301, 8.158, 29.388], [-18.661, 6.984, 29.388], [-21.022, 5.809, 29.388], [-18.661, 4.243, 29.388], [-21.022, 8.55, 29.388], [-23.382, 7.375, 29.388], [-25.742, 6.2, 29.388], [-23.382, 4.634, 29.388], [-25.742, 8.941, 29.388]]}, "notes_on_the_results": {"warnings": ["The film wasn't laid on the reconstruction whose surface energy is given, but on a costlier one. On the lower one its height, its structure and any barrier could differ a good deal."], "why_null": "Values of work_of_adhesion_J_per_m2, work_to_part_J_per_m2, work_to_part_before_sides_relax_J_per_m2, work_to_part_by_PET_MAD_J_per_m2, given_back_as_sides_relax_J_per_m2, contact_angle_degrees, electron_barrier_with_HSE06_edges_eV and barrier_range_over_the_middle_atoms_eV that aren't known to be sound are left out."}, "run_times": ["search of a film's placings with PET-MAD (176 atoms): 194 s on 16 vCPUs (AMD EPYC).", "r²SCAN+rVV10 relaxation of a slab, 5 runs (56 to 176 atoms): 86 to 1,957 s each on 16 vCPUs (AMD EPYC, Intel Xeon).", "r²SCAN+rVV10 levels of a slab (176 atoms): 210 s on 16 vCPUs (AMD EPYC)."]}